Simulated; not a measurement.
{"material": "RuAl(110) on In₂O₃(110) (bixbyite structure)", "family": "metal films on ceramics with which they would react", "design": {"metal": "RuAl(110)", "substrate": "In2O3(110)"}, "interface": "RuAl(110) on In₂O₃(110) (bixbyite structure)", "metal_structure": "caesium chloride", "model": "A clean film on a clean face, at 0 K. It is strained to a common cell with at least six of its atoms to a layer, and never to a smaller one or a multiple of that, even where the two lattices match, so it usually meets the face at many different sites. The work of adhesion is the work to part them, or twice the metal's surface energy if that is less. The contact angle follows from it by the Young–Dupré equation.", "method": "r²SCAN+rVV10 with PAW at 450 eV, in the DFT code. The learned potential PET-MAD searched for the face's reconstruction and the film's placing, and DFT relaxed the lowest that it found, with the ceramic's lower half held and the film's outer layers rigid. There is no dipole correction. Each material's crystal and surface energy, and an insulator's band edges, were calculated once beforehand, and aren't among this design's timed runs.", "check_against_measurements": {"summary": "This method failed its check. On 45 pairs that would react, changes in the work of adhesion were 1.3 J/m² from those of liquid drops, mostly read at second hand, where 0.45 was allowed and predicting none gives 0.94. Under half of the large changes had the right sign. The drops' works were divided by 0.78, for temperature. A real drop lies on the products of its reaction, while this film lies on the unreacted crystal. The angle was not scored, and the height and any barrier are unchecked.", "properties": {}}, "warnings": ["A barrier below about 1 eV may be no barrier at all, since r²SCAN's Fermi level stops near its own conduction edge, which lies up to 0.8 eV below HSE06's.", "The film is perfectly ordered, and none of its elements is let gather at a face. Its contact angle is only formal."], "caution": "Some of these results are doubtful; see the notes after them.", "work_of_adhesion_J_per_m2": 2.02, "work_to_part_J_per_m2": 2.02, "work_to_part_before_sides_relax_J_per_m2": 4.39, "work_to_part_by_PET_MAD_J_per_m2": 1.64, "given_back_as_sides_relax_J_per_m2": {"film": 0.63, "ceramic": 1.73}, "contact_angle_degrees": 105, "metal_surface_energy_J_per_m2": 2.7, "ceramic_surface_energy_mean_of_both_faces_J_per_m2": 1.53, "first_layer_above_highest_ceramic_atom_angstrom": 0.97, "first_layer_to_nearest_ceramic_atom": {"Al–O": {"least_angstrom": 1.79, "mean_angstrom": 2.35, "film_atoms": 6, "film_atoms_near_the_least": 4, "near_means_within_angstrom": 0.35}, "Al–In": {"least_angstrom": 2.67, "mean_angstrom": 2.89, "film_atoms": 6, "film_atoms_near_the_least": 5, "near_means_within_angstrom": 0.35}, "Ru–O": {"least_angstrom": 2.13, "mean_angstrom": 2.69, "film_atoms": 6, "film_atoms_near_the_least": 3, "near_means_within_angstrom": 0.35}, "Ru–In": {"least_angstrom": 2.73, "mean_angstrom": 2.84, "film_atoms": 6, "film_atoms_near_the_least": 6, "near_means_within_angstrom": 0.35}}, "in_the_top_angstrom_of_a_cell_of_the_bare_face": "6 O and 4 In", "area_angstrom2": 72.5, "film_principal_strains": [-0.0179, -0.0179], "angle_as_laid_between_film_shortest_in_plane_bond_and_face_shortest_repeat_degrees": 15.8, "k_mesh": [3, 3, 1], "electron_barrier_with_HSE06_edges_eV": -0.43, "ceramic_HSE06_gap_on_its_mesh_eV": 2.65, "barrier_range_over_the_middle_atoms_eV": 0.58, "barrier_definition": "The bulk's HSE06 conduction edge, lined up on the electrostatic potential at the slab's middle atoms, less the slab's r²SCAN+rVV10 Fermi level. The range is the span of those atoms' line-ups. That span is between single sites of a thin, relaxed slab, and isn't the mean's error. In 173 test designs the innermost atoms alone moved the mean by at most about 0.25 eV.", "bulk_HSE06_and_r2SCAN_edges_seconds_on_16_CPUs": 905, "crystals": ["RuAl is indexed in Pm-3m, with a = 2.977 Å, as DFT relaxed it. It started from the Crystallography Open Database's entry 1527371, which PET-MAD relaxed first."], "structure_relaxed_by_PET_MAD": {"cell_angstrom": [[-2.924, 8.27, 0.0], [-8.772, 0.0, 0.0], [0.0, 0.0, 32.484]], "elements": ["O", "O", "In", "O", "In", "In", "O", "In", "O", "O", "In", "O", "O", "O", "In", "In", "O", "O", "O", "In", "O", "O", "In", "O", "In", "In", "O", "In", "O", "O", "In", "O", "O", "O", "In", "In", "O", "O", "O", "In", "O", "O", "In", "O", "In", "In", "O", "In", "O", "O", "In", "O", "O", "O", "In", "In", "O", "O", "O", "In", "O", "O", "In", "O", "In", "In", "O", "In", "O", "O", "In", "O", "O", "O", "In", "In", "O", "O", "O", "In", "Al", "Al", "Al", "Al", "Al", "Al", "Ru", "Ru", "Ru", "Ru", "Ru", "Ru", "Al", "Al", "Al", "Al", "Al", "Al", "Ru", "Ru", "Ru", "Ru", "Ru", "Ru", "Al", "Al", "Al", "Al", "Al", "Al", "Ru", "Ru", "Ru", "Ru", "Ru", "Ru", "Al", "Al", "Al", "Al", "Al", "Al", "Ru", "Ru", "Ru", "Ru", "Ru", "Ru"], "positions_angstrom": [[-2.297, 0.1, 5.5], [-5.029, 2.054, 5.558], [-7.102, 1.827, 5.794], [-2.67, 5.756, 5.714], [-7.319, 8.248, 5.914], [-10.227, 4.133, 5.922], [-9.108, 2.392, 5.707], [-4.64, 6.4, 6.093], [-6.766, 6.178, 6.046], [-9.488, 8.102, 6.023], [-1.639, 1.166, 7.237], [-9.19, 5.175, 7.426], [-6.83, 2.932, 7.524], [-2.48, 3.176, 7.482], [-4.596, 2.817, 7.577], [-10.438, 6.943, 7.495], [-4.889, 4.915, 7.729], [-3.763, 0.78, 7.808], [-3.724, 7.526, 7.733], [-7.096, 5.075, 7.827], [-9.633, 8.266, 9.02], [-0.692, 1.842, 9.082], [-10.03, 3.982, 9.168], [-6.516, 6.555, 9.336], [-7.315, 2.078, 9.428], [-4.37, 6.202, 9.388], [-2.23, 5.849, 9.417], [-4.593, 0.147, 9.639], [-5.168, 2.296, 9.661], [-7.938, 4.162, 9.713], [-10.425, 7.364, 10.9], [-4.986, 4.893, 11.02], [-2.061, 3.374, 11.035], [-3.862, 7.481, 11.066], [-1.264, 1.314, 11.177], [-7.112, 5.449, 11.177], [-3.351, 0.905, 11.279], [-7.818, 1.244, 11.336], [-8.344, 7.261, 11.34], [-4.188, 2.961, 11.419], [-8.084, 4.249, 12.672], [-10.731, 6.223, 12.711], [-4.185, 6.065, 12.711], [-5.402, 1.923, 12.954], [-1.459, 4.125, 12.986], [-4.383, 0.006, 12.948], [-6.268, 6.37, 13.042], [-7.493, 2.207, 13.189], [-0.941, 2.031, 13.259], [-3.602, 4.037, 13.38], [-7.504, 5.314, 14.493], [-3.341, 0.998, 14.625], [-3.854, 6.968, 14.645], [-8.334, 7.353, 14.665], [-10.415, 6.948, 14.72], [-4.547, 2.828, 14.811], [-7.849, 0.799, 14.9], [-9.621, 4.869, 14.992], [-6.676, 3.406, 14.932], [-1.269, 0.859, 14.989], [-3.724, 3.984, 16.574], [-6.45, 5.954, 16.255], [-7.088, 8.102, 16.292], [-9.542, 2.416, 16.613], [-4.325, 6.14, 16.601], [-7.351, 2.145, 16.494], [-5.243, 1.651, 16.538], [-1.595, 4.326, 16.934], [-10.959, 6.446, 16.816], [-2.034, -0.04, 16.87], [-4.62, 2.785, 18.251], [-7.751, 0.975, 18.281], [-7.861, 7.525, 18.205], [-6.821, 3.369, 18.251], [-6.991, 5.535, 18.262], [-1.234, 1.182, 18.344], [-9.112, 5.062, 18.594], [-4.845, 5.773, 18.672], [-2.59, 3.955, 19.366], [-9.975, 7.214, 18.463], [-2.664, 0.845, 20.738], [-3.688, 3.555, 20.752], [-7.427, 2.224, 19.712], [-4.576, 6.392, 20.368], [-8.495, 4.971, 20.587], [-9.473, 7.762, 20.978], [-0.16, 0.162, 20.625], [-1.172, 2.91, 20.473], [-5.101, 1.53, 20.641], [-2.088, 5.592, 20.572], [-6.092, 4.283, 20.608], [-7.122, 7.147, 20.554], [-0.696, 1.529, 22.725], [-1.657, 4.278, 22.756], [-5.566, 2.936, 22.741], [-2.634, 7.036, 22.744], [-6.532, 5.669, 22.689], [-4.573, 0.139, 22.792], [-5.065, 7.711, 22.72], [-3.118, 2.226, 22.775], [-7.026, 0.898, 22.824], [-4.103, 5.002, 22.702], [-8.0, 3.558, 22.676], [-8.954, 6.314, 22.806], [-2.63, 0.84, 24.879], [-3.604, 3.596, 24.879], [-7.503, 2.218, 24.879], [-4.579, 6.353, 24.879], [-8.478, 4.974, 24.879], [-9.452, 7.731, 24.879], [-0.193, 0.15, 24.879], [-1.168, 2.907, 24.879], [-5.066, 1.529, 24.879], [-2.143, 5.664, 24.879], [-6.041, 4.285, 24.879], [-7.016, 7.042, 24.879], [-0.681, 1.529, 26.984], [-1.655, 4.285, 26.984], [-5.554, 2.907, 26.984], [-2.63, 7.042, 26.984], [-6.528, 5.664, 26.984], [-4.579, 0.15, 26.984], [-5.066, 7.731, 26.984], [-3.117, 2.218, 26.984], [-7.016, 0.839, 26.984], [-4.092, 4.974, 26.984], [-7.99, 3.596, 26.984], [-8.965, 6.353, 26.984]]}, "structure_relaxed_by_DFT": {"cell_angstrom": [[-2.924, 8.27, 0.0], [-8.772, 0.0, 0.0], [0.0, 0.0, 32.484]], "elements": ["O", "O", "In", "O", "In", "In", "O", "In", "O", "O", "In", "O", "O", "O", "In", "In", "O", "O", "O", "In", "O", "O", "In", "O", "In", "In", "O", "In", "O", "O", "In", "O", "O", "O", "In", "In", "O", "O", "O", "In", "O", "O", "In", "O", "In", "In", "O", "In", "O", "O", "In", "O", "O", "O", "In", "In", "O", "O", "O", "In", "O", "O", "In", "O", "In", "In", "O", "In", "O", "O", "In", "O", "O", "O", "In", "In", "O", "O", "O", "In", "Al", "Al", "Al", "Al", "Al", "Al", "Ru", "Ru", "Ru", "Ru", "Ru", "Ru", "Al", "Al", "Al", "Al", "Al", "Al", "Ru", "Ru", "Ru", "Ru", "Ru", "Ru", "Al", "Al", "Al", "Al", "Al", "Al", "Ru", "Ru", "Ru", "Ru", "Ru", "Ru", "Al", "Al", "Al", "Al", "Al", "Al", "Ru", "Ru", "Ru", "Ru", "Ru", "Ru"], "positions_angstrom": [[-2.297, 0.1, 5.5], [-5.029, 2.054, 5.558], [-7.102, 1.827, 5.794], [-2.67, 5.756, 5.714], [-7.319, 8.248, 5.914], [-10.227, 4.133, 5.922], [-9.108, 2.392, 5.707], [-4.64, 6.4, 6.093], [-6.766, 6.178, 6.046], [-9.488, 8.102, 6.023], [-1.639, 1.166, 7.237], [-9.19, 5.175, 7.426], [-6.83, 2.932, 7.524], [-2.48, 3.176, 7.482], [-4.596, 2.817, 7.577], [-10.438, 6.943, 7.495], [-4.889, 4.915, 7.729], [-3.763, 0.78, 7.808], [-3.724, 7.526, 7.733], [-7.096, 5.075, 7.827], [-9.633, 8.266, 9.02], [-0.692, 1.842, 9.082], [-10.03, 3.982, 9.168], [-6.516, 6.555, 9.336], [-7.315, 2.078, 9.428], [-4.37, 6.202, 9.388], [-2.23, 5.849, 9.417], [-4.593, 0.147, 9.639], [-5.168, 2.296, 9.661], [-7.938, 4.162, 9.713], [-10.425, 7.364, 10.9], [-4.986, 4.893, 11.02], [-2.061, 3.374, 11.035], [-3.862, 7.481, 11.066], [-1.264, 1.314, 11.177], [-7.112, 5.449, 11.177], [-3.351, 0.905, 11.279], [-7.818, 1.244, 11.336], [-8.344, 7.261, 11.34], [-4.188, 2.961, 11.419], [-8.082, 4.251, 12.647], [-10.736, 6.222, 12.69], [-4.183, 6.064, 12.724], [-5.396, 1.921, 12.932], [-1.456, 4.122, 12.98], [-4.382, 0.006, 12.958], [-6.264, 6.369, 13.019], [-7.487, 2.216, 13.176], [-0.946, 2.027, 13.241], [-3.602, 4.029, 13.373], [-7.486, 5.316, 14.488], [-3.335, 0.983, 14.609], [-3.853, 6.967, 14.64], [-8.33, 7.341, 14.654], [-10.412, 6.947, 14.713], [-4.536, 2.821, 14.816], [-7.848, 0.79, 14.833], [-9.609, 4.868, 14.937], [-6.669, 3.401, 14.883], [-1.271, 0.852, 14.988], [-3.716, 3.978, 16.581], [-6.409, 5.954, 16.225], [-7.079, 8.085, 16.302], [-9.573, 2.392, 16.571], [-4.3, 6.159, 16.644], [-7.351, 2.112, 16.427], [-5.226, 1.634, 16.505], [-1.596, 4.319, 16.849], [-10.946, 6.452, 16.787], [-2.028, -0.031, 16.888], [-4.644, 2.766, 18.25], [-7.804, 0.937, 18.179], [-7.858, 7.479, 18.172], [-6.794, 3.338, 18.098], [-6.938, 5.491, 18.246], [-1.251, 1.211, 18.37], [-9.047, 5.018, 18.337], [-4.851, 5.758, 18.694], [-2.498, 4.117, 19.627], [-9.966, 7.175, 18.488], [-2.89, 0.89, 20.777], [-3.759, 3.667, 20.811], [-7.446, 2.218, 19.495], [-4.888, 6.36, 20.421], [-8.834, 5.017, 20.207], [-9.586, 7.965, 21.008], [-0.366, 0.16, 20.724], [-1.103, 2.833, 20.703], [-5.266, 1.728, 20.721], [-2.289, 5.911, 20.765], [-6.556, 4.202, 20.92], [-7.32, 7.144, 20.566], [-0.872, 1.591, 22.907], [-1.859, 4.352, 22.888], [-5.664, 2.98, 22.944], [-2.807, 7.162, 22.938], [-6.699, 5.839, 22.855], [-4.763, 0.214, 22.851], [-5.241, 7.802, 22.796], [-3.272, 2.295, 22.849], [-7.208, 1.012, 22.896], [-4.286, 5.086, 22.75], [-8.15, 3.716, 22.697], [-9.153, 6.37, 22.831], [-2.813, 0.931, 24.968], [-3.788, 3.688, 24.968], [-7.686, 2.309, 24.968], [-4.763, 6.444, 24.968], [-8.661, 5.066, 24.968], [-9.636, 7.822, 24.968], [-0.377, 0.242, 24.968], [-1.351, 2.998, 24.968], [-5.25, 1.62, 24.968], [-2.326, 5.755, 24.968], [-6.224, 4.377, 24.968], [-7.199, 7.133, 24.968], [-0.864, 1.62, 27.073], [-1.839, 4.377, 27.073], [-5.737, 2.998, 27.073], [-2.813, 7.133, 27.073], [-6.712, 5.755, 27.073], [-4.763, 0.242, 27.073], [-5.25, 7.822, 27.073], [-3.301, 2.309, 27.073], [-7.199, 0.931, 27.073], [-4.275, 5.066, 27.073], [-8.174, 3.688, 27.073], [-9.148, 6.444, 27.073]]}, "notes_on_the_results": {"known_limit": "The size of a negative barrier is unsure. Such a value says only that this method finds no barrier, with r²SCAN+rVV10's Fermi level above even HSE06's bulk conduction edge. Electrons can then enter the ceramic and bend its bands over 1 to 3 nm, so the value depends on the depth at which it's read, which here is the middle of a thin slab. On TiO₂ and titanates, and less so on NaTaO₃ and WO₃, a negative value may come more from the line-up than from bending, as it depends on which atoms place the edge. Which atoms place the edge correctly wasn't established.", "warnings": ["This interface has reacted: the film has pulled 1 O out of place, breaking each one's shortest bond to the ceramic. So these works are not those of an intact interface.", "The first layer has been pulled out of shape. For 1 of its 6 Al, the nearest atom of the film's other layers is 3.60 Å away, against 2.56 Å as it was laid. Parting the film just behind that layer wasn't calculated.", "The ceramic's top, from which the height is taken, is at its highest O, and 1.12 Å above the bare face's. Of the atoms in its outer 1 Å, 2 of 6 O have risen by 0.21 to 1.12 Å, 3 of 4 In have risen by 0.16 to 0.21 Å and 1 of 6 O has sunk by 0.16 Å. The rest have kept their heights within 0.1 Å.", "By PET-MAD's energies of known phases, these two would react, by 0.56 eV an atom. This is their contact before any new phase has grown."]}, "run_times": ["search of a film's placings with PET-MAD (128 atoms): 141 s on 16 vCPUs (AMD EPYC).", "r²SCAN+rVV10 relaxation of a slab, 5 runs (48 to 128 atoms): 70 to 1,315 s each on 16 vCPUs (AMD EPYC, Intel Xeon).", "r²SCAN+rVV10 levels of a slab (128 atoms): 92 s on 16 vCPUs (AMD EPYC)."]}